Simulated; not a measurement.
{"formula": "Sr3MnN3", "space_group": "P6_3/m", "property": "vacancy", "of": {"defect": "Sr vacancy", "charge": 0}, "method": {"name": "r²SCAN supercell, relaxed in a fixed cell", "program": "dft", "known_error": "In 25 pure metals the vacancy's energy was 0.3 eV from the measured one on average and up to 1.1 eV off; no alloy or metallic compound was checked, and of magnetic compounds only two oxides, whose O vacancies were 0.3 and 0.9 eV too high."}, "notes": ["It is in a ferromagnetic supercell of 56 atoms that repeats every 9.3 Å.", "In the compound the chemical potential of Sr is at most its element's, and wherever it is lower, the vacancy costs less by as much.", "The remaining notes are on the crystal's structure and ground state.", "r²SCAN can give a metal moments that are too large, or that the real one lacks, and can choose the wrong order."], "caution": "The crystal's structure or ground state is in some doubt; see the notes after the results.", "structure": {"cell": {"a": 7.633, "c": 5.274}, "sites": [["Sr", "6h", 0.3633, 0.0889, 0.25], ["Mn", "2c", "1/3", "2/3", 0.25], ["N", "6h", 0.1203, 0.6942, 0.25]], "relaxed_in": "r²SCAN", "starting_structure": "a calculated one from the Materials Project"}, "values": {"formation_energy_with_its_atom_put_in_its_element_eV": 2.31, "the_same_with_no_atom_moved_eV": 3.3, "element_as": "fcc Sr (space group Fm-3m, ferromagnetic in r²SCAN, unlike the real metal; the moments lower that metal by about 8 meV per Sr atom)", "change_of_net_moment_muB": -2.0}, "ground_state": {"method": "r²SCAN", "program": "dft", "energy_above_hull_meV_per_atom": 0, "magnetic_order": "ferromagnetic"}, "notes_on_the_results": {"notes": ["Relaxing moves the nearest atoms: 5 N by 0.17 Å outwards on average; 1 Mn by 0.01 Å inwards.", "A learned potential (PET-OMat) gave DFT its first guess, and found no other low minimum by pushing the atoms around this vacancy.", "The remaining notes are on the crystal's structure and ground state.", "Learned potentials relaxed some other structures of this formula and put them higher, and DFT didn't calculate them, so one may still be lower.", "Without a U, r²SCAN may turn an insulating nitride with moments into a metal: in our tests HSE06 opened a gap of over 0.3 eV in 12 of 40 such metals."]}, "run_times": {"this_property": ["The learned potential PET-OMat, relaxations of a supercell with a vacancy (55 atoms, 1 defect position): 47 s on 16 vCPUs (AMD EPYC).", "r²SCAN relaxation in a fixed cell, 2 runs (18 k-points, spin-polarised): 3.4 min (55 atoms, 7 steps) and 4.4 min (56 atoms, 6 steps) on 16 vCPUs (Intel Xeon).", "r²SCAN single point, 2 runs (14 atoms, spin-polarised): 40 s (72 k-points) and 9.0 min (640 k-points) on 4 vCPUs (Intel Xeon).", "r²SCAN single point, 2 runs (55 atoms, spin-polarised): 77 s (18 k-points) and 16 min (160 k-points) on 16 vCPUs (Intel Xeon).", "Together these used 7.5 vCPU-hours.", "Its runs, timed or not, include those on the perfect crystal, but not any shared ones behind its element's energy."]}}